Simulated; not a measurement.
{"formula": "Ba2MgRuO6", "space_group": "Fm-3m", "property": "Bader charges", "method": {"name": "r²SCAN, with Bader's analysis of the density", "program": "our DFT code", "known_error": "In our tests on over 100 crystals, our DFT code's and VASP's mean charges of an element differed by 0.01 e in the median, and by about 0.3 e at most, in perchlorates, where our DFT code's match a calculation with all the electrons."}, "notes": ["A Bader charge is not an oxidation state: in a salt it's usually smaller, and in an alloy it also counts how the atoms share the space.", "Our own script averages the atoms' charges, and gives any maximum of the density on a bond between two like atoms of a non-metal or metalloid to those atoms.", "Electrons between the atoms, as in an electride, count as an atom's unless the density has a maximum there.", "The remaining notes are on the crystal's structure and ground state.", "Without a U, r²SCAN can turn an insulating oxide or halide with moments into a metal.", "r²SCAN can give a metal moments that are too large, or that the real one lacks, and can choose the wrong order."], "caution": "The crystal's structure or ground state is in some doubt; see the notes after the results.", "structure": {"cell": {"a": 8.055}, "sites": [["Ba", "8c", 0.25, 0.25, 0.25], ["Mg", "4a", 0, 0, 0], ["Ru", "4b", 0.5, 0.5, 0.5], ["O", "24e", 0.2607, 0, 0]], "relaxed_in": "r²SCAN", "starting_structure": "a calculated one from the Alexandria database"}, "values": {"mean_charges_e": {"Ba": 1.59, "Mg": 1.77, "Ru": 2.22, "O": -1.2}, "mean_basin_volumes_Å3": {"Ba": 20.8, "Mg": 4.6, "Ru": 9.1, "O": 12.5}}, "ground_state": {"method": "r²SCAN", "program": "our DFT code", "energy_above_hull_meV_per_atom": 0, "magnetic_order": "ferromagnetic"}, "notes_on_the_results": {"notes": ["The remaining notes are on the crystal's structure and ground state.", "The Ru ions lie on a symmetry axis and, by a rough count from the net moment, may have their d level partly filled. Uniform strains that split it led to no clearly lower state, but no run started from a Jahn–Teller distortion that alternates from ion to ion. So r²SCAN could have missed a gap that needs such a distortion, or an order of the orbitals or charges.", "The ground state leaves out spin–orbit coupling, which is strong on Ru, and can change or remove the moments, and with them the order and any gap."]}, "run_times": {"this_property": ["Our DFT code, r²SCAN single point with Bader charges (10 atoms, 864 k-points, spin-polarised): 35 s on 4 vCPUs (AMD EPYC)."]}}